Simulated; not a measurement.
{"formula": "WRuAl", "space_group": "Cmcm", "property": "relaxed structure and formation energy", "method": {"name": "r²SCAN", "program": "dft", "known_error": "On alloys and other crystals with few anions or none in our tests, it missed measured formation enthalpies by 0.05 eV per atom and volumes by 1.5% on average. Its competing phases and elements may have used any of our builds. Put on one zero, their energies agreed within 0.13 meV per atom in nine of ten, but about one magnetic run in fifty ended in another state."}, "notes": ["A learned potential took the relaxation's first steps, and DFT finished it. No distortion of lower symmetry was looked for, except any that an order of spins or orbitals brings, so the crystal may be unstable against one.", "The values with spin–orbit coupling rest on a further run, with no atom moved. All the others leave it out.", "The hull is built from a list of measured and predicted phases of these elements, in the same method. Most of those were relaxed by a learned potential and then loosely by DFT, which in a few left the potential's cell as it was.", "In our tests the cohesive energies of 22 transition metals missed by 0.4 eV per atom on average, and a compound carries its elements' errors in proportion.", "The states at the Fermi level are averaged over about 0.1 eV.", "The formation energy is relative to bcc W, hcp Ru and fcc Al.", "Our list of phases has no other structure of this formula, so none was compared."], "structure": {"cell": {"a": 3.062, "b": 13.207, "c": 4.245}, "sites": [["W", "4c", 0, 0.2454, 0.25], ["Ru", "4c", 0, 0.5838, 0.25], ["Al", "4c", 0, 0.9217, 0.25]], "relaxed_in": "r²SCAN", "before_relaxation": {"source": "a calculated one from the Alexandria database", "space_group": "Cmcm", "cell": {"a": 3.086, "b": 13.279, "c": 4.276}, "sites": [["W", "4c", 0, 0.2458, 0.25], ["Ru", "4c", 0, 0.5836, 0.25], ["Al", "4c", 0, 0.9215, 0.25]]}}, "values": {"formation_energy_eV_per_atom": -0.433, "energy_above_hull_meV_per_atom": 77, "cohesive_energy_eV_per_atom": 6.38, "band_gap_eV": 0.0, "states_at_fermi_level_per_eV_per_atom": 0.38, "unenhanced_sommerfeld_coefficient_mJ_per_K2_per_mol_of_atoms": 0.89, "density_g_per_cm3": 12.07, "volume_Å3_per_atom": 14.31, "magnetic_order": "none", "formation_energy_with_spin_orbit_eV_per_atom": -0.423, "band_gap_with_spin_orbit_eV": 0.0, "states_at_fermi_level_with_spin_orbit_per_eV_per_atom": 0.37, "dimensions_of_bonding": 3, "is_polar": false, "nearest_neighbours_Å": {"Ru–Al": 2.62, "W–W": 2.62}, "neighbours": {"W": "6 W (4 at 2.62 and 2 at 3.06 Å), 4 Ru (2 at 2.63 and 2 at 3.10 Å) and 4 Al (2 at 2.79 and 2 at 3.06 Å)", "Ru": "6 Al (4 at 2.62 and 2 at 2.63 Å), 4 W (2 at 2.63 and 2 at 3.10 Å) and 4 Ru (2 at 3.06 and 2 at 3.07 Å)", "Al": "6 Ru (4 at 2.62 and 2 at 2.63 Å), 4 W (2 at 2.79 and 2 at 3.06 Å) and 4 Al (2 at 2.96 and 2 at 3.06 Å)"}, "lowest_mixture_of_other_formulas": [{"formula": "WRu4Al3", "space_group": "I4/mmm", "share_of_atoms": 0.533, "formation_energy_eV_per_atom": -0.668, "structure_is_by_analogy": true}, {"formula": "W", "share_of_atoms": 0.267}, {"formula": "RuAl2", "space_group": "Fddd", "share_of_atoms": 0.2, "formation_energy_eV_per_atom": -0.769, "structure_is_from": "the Materials Project"}], "energy_above_that_mixture_meV_per_atom": 77}, "notes_on_the_results": {"notes": ["No lower state came from starting with parallel spins."]}, "run_times": {"relaxation_and_ground_state": ["The learned potential PET-MAD, first guess at the structure, which DFT may not use (6 atoms): 11 s on 4 vCPUs (Intel Xeon).", "r²SCAN single point, 5 runs (6 atoms): from 7 s (450 k-points, light settings) to 13 s (450 k-points, spin-polarised, light settings) on 4 vCPUs (AMD EPYC), summing to 54 s.", "r²SCAN relaxation (6 atoms, 450 k-points, 7 steps): 15 s on 4 vCPUs (AMD EPYC).", "r²SCAN single point with band energies (6 atoms, 560 k-points, bands at 418 k-points): 5 s on 16 vCPUs (AMD EPYC).", "r²SCAN single point with density of states (6 atoms, 288 k-points, 2,304-point k-mesh for the density of states): 14 s on 4 vCPUs (AMD EPYC).", "r²SCAN+SOC single point with density of states (6 atoms, 288 k-points, 2,304-point k-mesh for the density of states): 16 s on 16 vCPUs (AMD EPYC).", "Together these used 12 vCPU-minutes."]}}